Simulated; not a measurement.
{"material": "InP3", "space_group": "R-3m (166)", "method": "Plane-wave PAW DFT in our DFT code, on a perfect, fully ordered crystal, which may really be disordered, or stable only at another pressure or temperature. The main method, r²SCAN, relaxed it at 0 K within its space group, and searched its primitive cell for a lower electronic or magnetic state. Its Fermi surface is in r²SCAN, PBEsol, LAK (the meta-GGA of Lebeda, Aschebrock and Kümmel), HSE06 and r²SCAN with spin–orbit coupling, all from that structure and any moments, with no further search. Spin–orbit coupling is left out unless it's named. The interpolated bands were cut into sheets at a row of energies, for a thermal mean at 295 K, and Chambers's formula was summed over the electrons' semiclassical orbits on them, without magnetic breakdown. Except in any section on phonons, the scattering isn't calculated. Every state is assumed to have either the same mean free path λ or the same relaxation time, whose size then cancels from the weak-field Hall coefficient.", "definitions": "The Hall tensor R is that of E = (R B) × J, and is negative for electrons. Its mean is a third of its trace. The Hall density is 1/|eR|, from that mean, and counts the carriers only for a single round pocket. ρλ is the resistivity times an equal path, and its mean is that of the mean conductivity. The Hall mobility is the size of the mean R over the mean resistivity, so in an anisotropic metal it mixes directions. It's left out where the anisotropy is extreme, or puts it above the mobility for every choice of axes. The ballistic conductance is per area of the named plane. x lies along a, y in the plane of a and b, and z at right angles to both.", "tests": "Our tests, as shares of a Hall tensor's largest component (or of 0.5e-10 m³/C, if that is more), for assumed scattering: in the main method, finer meshes and sheets moved about 4,000 metals' tensors at 0 K by a median 0.3%, about one in 100 by over 10%, and the worst by 56%. Our own sum over the triangles stands in for the orbits where the usual sheets failed, where ρλ differs over tenfold between directions, or where the tensors at 0 and 295 K lie very far apart. In PBEsol, VASP with BoltzTraP2 repeated 131 cells of up to 8 atoms within a median 2.5% for equal paths and 5% for equal times, though a tenth were over about 20% off, and the worst 73%. The finer settings moved the mean transverse magnetoresistance at 100 T nm by a median 0.3% of itself and up to 20%, where it's over 0.001%. HSE06's k-mesh is twice as coarse as the others', and neither it nor the phonons' meshes were tested.", "lab_check": "Our Hall coefficients missed their lab check, which was fixed beforehand for equal paths. In 15 nonmagnetic compounds at room temperature, two of them silicides and none an aluminide, the main method's differed from the measured ones by a median 59%, with one sign wrong, and 5 of 14 elements' signs were wrong too. For equal times the compounds' differed by 57%, with no sign wrong. With the phonons' own scattering they differed by 39%, with no sign wrong, in the 14 that gave a value. Most of the measurements are of films or were read off figures, and three doubtful ones were left out. Other studies of three of our worst misses, which we looked for only afterwards, differ from those used by up to tenfold and lie nearer to ours, so these figures may overstate our errors up to twofold.", "series": ["Crystals in R-3m with 6 P and 2 X in the primitive cell: Hall coefficients"], "doubts": ["Some of these results are doubtful; see the notes after them."], "with_the_phonons'_scattering": {"method": "The linearised Boltzmann equation was solved at 295 K, at each functional's own 0 K lattice and without spin–orbit coupling, with harmonic phonons and their couplings from density-functional perturbation theory. It leaves out thermal expansion, anharmonicity, defects and all other scattering. The mean free path is ρλ over the resistivity, averaged over three axes.", "by_method": {"r²SCAN": {"Hall_coefficient_1e-10_m3_C": {"field along a": -44.9, "field along c": -41.7, "mean": -43.8}, "resistivity_uohm_cm": {"along a": 86.2, "along c": 73.1, "mean": 81.3}, "mean_free_path_nm": 11.1, "Hall_mobility_cm2_V_s": 54.0, "cell_lengths_A": [7.485, 7.485, 10.084]}}, "the_resistivity's_lab_check": "This method missed its lab check. At room temperature the main method differed from the measured phonon-limited resistivities of 10 compounds by a factor of 1.6 on average (7 too low). Studies of one compound can differ by 70%. It differed from 16 less certain values, most of which include defects' resistance, by a factor of 1.9 on average (15 too low)."}, "Hall_coefficient_at_295_K_for_assumed_scattering_1e-10_m3_C": {"r²SCAN": {"equal_mean_free_paths": {"field along a": 14.9, "field along c": 18.1, "mean": 16.0}, "equal_relaxation_times": {"field along a": -72.0, "field along c": -65.7, "mean": -69.9}}, "PBEsol": {"equal_mean_free_paths": {"field along a": 13.3, "field along c": 20.8, "mean": 15.8}, "equal_relaxation_times": {"field along a": -39.7, "field along c": -29.8, "mean": -36.4}}, "LAK": {"equal_mean_free_paths": {"field along a": 18.6, "field along c": -8.07, "mean": 9.71}, "equal_relaxation_times": {"field along a": -148.0, "field along c": -160.0, "mean": -152.0}}, "HSE06": {"equal_mean_free_paths": {"field along a": 13.2, "field along c": -0.532, "mean": 8.62}, "equal_relaxation_times": {"field along a": -106.0, "field along c": -113.0, "mean": -108.0}}, "r²SCAN with spin–orbit coupling": {"equal_mean_free_paths": {"field along a": 14.9, "field along c": 17.7, "mean": 15.8}, "equal_relaxation_times": {"field along a": -72.3, "field along c": -66.1, "mean": -70.2}}}, "its_mean_for_equal_paths": {"sign": "All 5 methods with a value have it positive, though they share that assumption.", "range_across_methods_1e-10_m3_C": 7.38, "as_percent_of_their_mean_size": 56.0, "equal_times_give_the_opposite_sign_in": ["r²SCAN", "PBEsol", "LAK", "HSE06", "r²SCAN with spin–orbit coupling"]}, "by_band_in_r²SCAN_for_equal_paths": {"about": "The bands near the Fermi level, upwards in energy, but for those with next to no part. Two that a screw axis sticks together on a face of the zone count as one.", "bands": [{"percent_of_the_conductivity": 0.1, "part_of_the_mean_Hall_coefficient_1e-10_m3_C": 0.485}, {"percent_of_the_conductivity": 1.0, "part_of_the_mean_Hall_coefficient_1e-10_m3_C": 1.95}, {"percent_of_the_conductivity": 15.6, "part_of_the_mean_Hall_coefficient_1e-10_m3_C": 15.3}, {"percent_of_the_conductivity": 38.1, "part_of_the_mean_Hall_coefficient_1e-10_m3_C": 30.8}, {"percent_of_the_conductivity": 44.2, "part_of_the_mean_Hall_coefficient_1e-10_m3_C": -28.8}, {"percent_of_the_conductivity": 1.0, "part_of_the_mean_Hall_coefficient_1e-10_m3_C": -3.86}]}, "magnetoresistance": {"about": "The rise of the resistivity in a field, in % and to no finer than 0.001, for equal paths. It depends only on the field times the path. A mean is over fields and currents along x, y and z. These values have no lab check.", "transverse_mean": {"r²SCAN": {"100 T nm": 2.4, "1000 T nm": 83.0}, "PBEsol": {"100 T nm": 2.5, "1000 T nm": 78.0}, "LAK": {"100 T nm": 1.9, "1000 T nm": 110.0}, "HSE06": {"100 T nm": 1.9, "1000 T nm": 97.0}, "r²SCAN with spin–orbit coupling": {"100 T nm": 2.4, "1000 T nm": 83.0}}, "longitudinal_mean": {"r²SCAN": {"100 T nm": 0.86, "1000 T nm": 13.0}, "PBEsol": {"100 T nm": 1.1, "1000 T nm": 23.0}, "LAK": {"100 T nm": 0.28, "1000 T nm": 2.7}, "HSE06": {"100 T nm": 0.37, "1000 T nm": 4.0}, "r²SCAN with spin–orbit coupling": {"100 T nm": 0.82, "1000 T nm": 12.0}}, "in_r²SCAN_at_100_T_nm": {"field along x": {"current along x": 0.84, "current along y": 2.0, "current along z": 2.9}, "field along y": {"current along x": 2.0, "current along y": 0.84, "current along z": 2.9}, "field along z": {"current along x": 2.3, "current along y": 2.3, "current along z": 0.91}}}, "Fermi_surface": {"r²SCAN": {"rho_lambda_1e-16_ohm_m2": {"along a": 91.3, "along c": 88.7, "mean": 90.4}, "mean_speed_1e5_m_s": 5.54, "ballistic_conductance_1e15_S_m2": {"(0001)": 0.0847, "(10-10)": 0.0827, "(11-20)": 0.0824, "(10-11)": 0.0818}}, "PBEsol": {"rho_lambda_1e-16_ohm_m2": {"along a": 58.7, "along c": 61.7, "mean": 59.7}, "mean_speed_1e5_m_s": 5.49, "ballistic_conductance_1e15_S_m2": {"(0001)": 0.126, "(10-10)": 0.128, "(11-20)": 0.128, "(10-11)": 0.122}}, "LAK": {"rho_lambda_1e-16_ohm_m2": {"along a": 164.0, "along c": 146.0, "mean": 157.0}, "mean_speed_1e5_m_s": 5.18, "ballistic_conductance_1e15_S_m2": {"(0001)": 0.0503, "(10-10)": 0.0466, "(11-20)": 0.0465, "(10-11)": 0.0473}}, "HSE06": {"rho_lambda_1e-16_ohm_m2": {"along a": 135.0, "along c": 117.0, "mean": 128.0}, "mean_speed_1e5_m_s": 6.03, "ballistic_conductance_1e15_S_m2": {"(0001)": 0.062, "(10-10)": 0.0568, "(11-20)": 0.0565, "(10-11)": 0.0578}}, "r²SCAN with spin–orbit coupling": {"rho_lambda_1e-16_ohm_m2": {"along a": 91.7, "along c": 88.8, "mean": 90.7}, "mean_speed_1e5_m_s": 5.54, "ballistic_conductance_1e15_S_m2": {"(0001)": 0.0845, "(10-10)": 0.0824, "(11-20)": 0.0821, "(10-11)": 0.0816}}}, "at_0_K": {"Hall_coefficient_1e-10_m3_C": {"r²SCAN": {"equal_mean_free_paths": {"field along a": 13.8, "field along c": 23.1, "mean": 16.9}, "equal_relaxation_times": {"field along a": -75.5, "field along c": -70.6, "mean": -73.9}}, "PBEsol": {"equal_mean_free_paths": {"field along a": 16.1, "field along c": 27.9, "mean": 20.1}, "equal_relaxation_times": {"field along a": -40.9, "field along c": -30.6, "mean": -37.4}}, "LAK": {"equal_mean_free_paths": {"field along a": 21.8, "field along c": -8.82, "mean": 11.6}, "equal_relaxation_times": {"field along a": -148.0, "field along c": -163.0, "mean": -153.0}}, "HSE06": {"equal_mean_free_paths": {"field along a": 15.7, "field along c": -5.65, "mean": 8.59}, "equal_relaxation_times": {"field along a": -105.0, "field along c": -115.0, "mean": -108.0}}, "r²SCAN with spin–orbit coupling": {"equal_mean_free_paths": {"field along a": 13.4, "field along c": 22.4, "mean": 16.4}, "equal_relaxation_times": {"field along a": -75.7, "field along c": -70.8, "mean": -74.1}}}, "largest_change_of_a_component_with_finer_meshes_and_sheets_in_r²SCAN": {"equal_mean_free_paths": {"1e-10_m3_C": 0.13, "percent_of_the_largest_component": 0.6}, "equal_relaxation_times": {"1e-10_m3_C": 0.092, "percent_of_the_largest_component": 0.1}}}, "copper_calculated_likewise": {"Hall_coefficient_at_295_K_1e-10_m3_C": {"with_the_phonons'_scattering": {"r²SCAN": -0.399, "PBEsol": -0.389, "RPBE": -0.477}, "equal_mean_free_paths": {"r²SCAN": -0.357, "PBEsol": -0.358, "LAK": -0.35, "HSE06": -0.375}, "equal_relaxation_times": {"r²SCAN": -0.452, "PBEsol": -0.453, "LAK": -0.444, "HSE06": -0.472}}, "transverse_magnetoresistance_at_100_T_nm_percent": {"r²SCAN": 0.027, "PBEsol": 0.027, "LAK": 0.027, "HSE06": 0.028}}, "structure_in_r²SCAN": {"conventional_cell": {"lengths_A": [7.4851, 7.4851, 10.084], "angles_deg": [90.0, 90.0, 120.0]}, "primitive_vectors_A": [[3.7425, 2.1608, 3.3613], [-3.7425, 2.1608, 3.3613], [0.0, -4.3215, 3.3613]], "fractional_sites": [["In", 0.2286, 0.2286, 0.2286], ["In", 0.7714, 0.7714, 0.7714], ["P", 0.7017, 0.2553, 0.7017], ["P", 0.7017, 0.7017, 0.2553], ["P", 0.2553, 0.7017, 0.7017], ["P", 0.2983, 0.7447, 0.2983], ["P", 0.7447, 0.2983, 0.2983], ["P", 0.2983, 0.2983, 0.7447]]}, "notes_on_the_results": {"doubts": ["In LAK its Fermi surface is small, so a slight shift of its bands or slight doping could change these values greatly.", "The mean Hall coefficient's sign depends on the scattering: r²SCAN's for equal paths is the opposite of that for equal times and the phonons' own scattering in r²SCAN, and so may be wrong.", "In r²SCAN its bands' parts of the mean Hall coefficient for equal paths nearly cancel, so unequal scattering could change even its sign."]}, "run_times": ["r²SCAN relaxation of the crystal, with a search for lower electronic states, in our DFT code (8 atoms): 72 s on 32 vCPUs (Intel Xeon).", "r²SCAN Fermi sheets at 295 K, with their orbits in a magnetic field, in our DFT code (8 atoms): 67 s on 16 vCPUs (AMD EPYC).", "r²SCAN Fermi sheets at 0 K, with their orbits in a magnetic field, in our DFT code, 2 runs (8 atoms): 9 to 42 s each on 16 vCPUs (AMD EPYC, Intel Xeon).", "PBEsol Fermi sheets at 295 K, with their orbits in a magnetic field, in our DFT code (8 atoms): 42 s on 16 vCPUs (AMD EPYC).", "PBEsol Fermi sheets at 0 K, with their orbits in a magnetic field, in our DFT code (8 atoms): 17 s on 16 vCPUs (Intel Xeon).", "LAK Fermi sheets at 295 K, with their orbits in a magnetic field, in our DFT code (8 atoms): 76 s on 16 vCPUs (Intel Xeon).", "LAK Fermi sheets at 0 K, with their orbits in a magnetic field, in our DFT code (8 atoms): 49 s on 16 vCPUs (Intel Xeon).", "HSE06 Fermi sheets at 295 K, with their orbits in a magnetic field, in our DFT code (8 atoms): 32 s on 16 vCPUs (AMD EPYC).", "HSE06 Fermi sheets at 0 K, with their orbits in a magnetic field, in our DFT code (8 atoms): 34 s on 16 vCPUs (Intel Xeon).", "r²SCAN with spin–orbit coupling Fermi sheets at 295 K, with their orbits in a magnetic field, in our DFT code (8 atoms): 100 s on 16 vCPUs (Intel Xeon).", "r²SCAN with spin–orbit coupling Fermi sheets at 0 K, with their orbits in a magnetic field, in our DFT code (8 atoms): 40 s on 16 vCPUs (Intel Xeon).", "r²SCAN phonons and their Hall coefficient, in our DFT code (8 atoms): 2,039 s on 32 vCPUs (Intel Xeon)."]}